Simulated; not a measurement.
{"formula": "C22H40N6NiO2", "space_group": "P-1", "property": "band gap", "method": {"name": "HSE06, without phonons or spin–orbit coupling", "program": "dft", "known_error": "In our tests on 44 magnetic insulators of 3d metals, HSE06 missed the measured gap, mostly an edge of absorption, by 0.7 eV on average, and was usually too wide."}, "notes": ["HSE06's band edges were sought on its k-mesh, at points where the ground state's bands lie at or near their edges, and where its own levels pointed to a narrower gap. So a place that symmetry doesn't fix is usually taken from those bands, and is only rough.", "Excitations within a partly filled d shell can absorb light far below this gap.", "Coordinates of k are in the reciprocal axes of the conventional cell.", "The remaining notes are on the crystal's structure and ground state.", "r²SCAN+rVV10 can choose the wrong magnetic order, or give one to a crystal that really has none."], "caution": "The crystal's structure or ground state is in some doubt; see the notes after the results.", "values": {"band_gap_eV": 4.88, "gap_type": "direct", "valence_top_at": "near k = (0.34, 0.15, 0.18)", "conduction_bottom_at": "near k = (0.34, 0.15, 0.18)", "least_direct_gap_eV": 4.88}, "structure": {"cell": {"a": 8.218, "b": 8.478, "c": 8.984, "alpha": 68.54, "beta": 71.72, "gamma": 77.06}, "sites": [["N", "2i", 0.0634, 0.0292, 0.7507], ["N", "2i", 0.1902, 0.7872, 0.0109], ["N", "2i", 0.1956, 0.1381, 0.9702], ["H", "2i", 0.0332, 0.0239, 0.2553], ["H", "2i", 0.0649, 0.4151, 0.848], ["H", "2i", 0.0358, 0.4211, 0.2974], ["H", "2i", 0.0954, 0.2187, 0.514], ["H", "2i", 0.1169, 0.4461, 0.0853], ["H", "2i", 0.1159, 0.6912, 0.8627], ["H", "2i", 0.1518, 0.2653, 0.6665], ["H", "2i", 0.1369, 0.5831, 0.4215], ["H", "2i", 0.159, 0.8336, 0.5489], ["H", "2i", 0.2195, 0.7767, 0.3003], ["H", "2i", 0.2725, 1.0132, 0.4462], ["H", "2i", 0.2929, 0.8412, 1.0038], ["H", "2i", 0.3067, 0.566, 0.161], ["H", "2i", 0.3292, 0.9871, 0.7129], ["H", "2i", 0.3266, 0.5367, 0.6578], ["H", "2i", 0.3878, 0.5099, 0.9195], ["H", "2i", 0.4603, 0.7556, 0.3949], ["H", "2i", 0.4509, 0.4808, 0.3663], ["H", "2i", 0.4581, 0.1661, 0.4901], ["H", "2i", 0.499, 0.6907, 0.8212], ["Ni", "1a", 0, 0, 0], ["C", "2i", 0.0571, 0.2086, 0.6455], ["C", "2i", 0.0588, 0.5158, 0.174], ["C", "2i", 0.1243, 0.6966, 0.3146], ["C", "2i", 0.1771, 0.6364, 0.1628], ["C", "2i", 0.2253, 0.7505, 0.8546], ["C", "2i", 0.2284, 0.921, 0.7133], ["C", "2i", 0.2671, 0.8914, 0.5471], ["C", "2i", 0.3378, 0.168, 0.9466], ["C", "2i", 0.3927, 0.6323, 0.8204], ["C", "2i", 0.4283, 0.6035, 0.6546], ["C", "2i", 0.4347, 0.7732, 0.5152], ["O", "2i", 0.4804, 0.2037, 0.9211]], "relaxed_in": "r²SCAN+rVV10", "starting_structure": "a measured one from the Crystallography Open Database"}, "ground_state": {"method": "r²SCAN+rVV10", "program": "dft", "energy_above_hull_meV_per_atom": 91, "band_gap_eV": 2.85, "magnetic_order": "ferromagnetic", "kind_of_order_is_decided_in_this_method": false}, "notes_on_the_results": {"notes": ["Both edges belong to the majority spin.", "The valence bands are as high at the zone-boundary point k = (0.5, 0.5, 0.5), to within 0.01 eV.", "The remaining notes are on the crystal's structure and ground state.", "Its volume ends 5% smaller than in the measured structure from which it began. The calculation leaves out thermal and zero-point expansion.", "The magnetic order is undecided, since the lowest states are too close to rank with confidence. The spins lie 8.2 Å or more apart and hardly couple, so they would be paramagnetic at all but the lowest temperatures."]}, "run_times": {"this_property": ["HSE06 single point with band energies (71 atoms, 12 k-points, bands at 8 k-points, spin-polarised): 80 s on 16 vCPUs (Intel Xeon)."]}}